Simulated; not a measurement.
{"formula": "NiRh2Pt", "space_group": "I-4m2", "property": "electric field gradients and quadrupole couplings", "method": {"name": "r²SCAN", "program": "our DFT code", "known_error": "These runs use our DFT code's usual PAW data, as the ground state did."}, "notes": ["The gradients are for atoms at rest. Vzz is the tensor's principal value of largest size. A coupling is the size of eQVzz/h, for the isotope's tabulated quadrupole moment Q (Stone, IAEA, INDC(NDS)-0833, 2021). A site's number counts its element's sites in the structure's order.", "Spin–orbit coupling is left out, which can move the gradients at and beside Pt. In our tests it moved some heavy elements' by next to nothing, and Bi's in Bi₂Se₃ by over half.", "We haven't compared a gradient at Pt with measurement, so the known error doesn't cover it.", "The gradients are those of the magnetic state, whose order, uneven filling of the orbitals or slight distortion can give a site a gradient or an asymmetry that the structure's symmetry forbids. Where it makes a site's atoms differ, the largest is given. An NQR line leaves out the hyperfine field of that order, which would split it.", "The remaining notes are on the crystal's structure and ground state.", "r²SCAN can give a metal moments that are too large, or that the real one lacks, and can choose the wrong order."], "caution": "Some of these results are doubtful; see the notes after them.", "values": {"sites": {"Ni": {"Vzz_1e21_V_per_m2": -1.67, "asymmetry": 0.0, "isotope": "61Ni", "quadrupole_coupling_size_MHz": 6.52, "highest_NQR_line_MHz": 3.26}, "Rh1": {"Vzz_1e21_V_per_m2": 0.18, "asymmetry": 0.0}, "Rh2": {"Vzz_1e21_V_per_m2": 1.23, "asymmetry": 0.0}, "Pt": {"Vzz_1e21_V_per_m2": 1.36, "asymmetry": 0.0, "Vzz_axis": "along c"}}}, "structure": {"cell": {"a": 3.779, "c": 7.54}, "sites": [["Ni", "2a", 0, 0, 0], ["Rh", "2b", 0, 0, 0.5], ["Rh", "2c", 0, 0.5, 0.25], ["Pt", "2d", 0, 0.5, 0.75]], "relaxed_in": "r²SCAN", "starting_structure": "a calculated one from the Alexandria database"}, "ground_state": {"method": "r²SCAN", "program": "our DFT code", "energy_above_hull_meV_per_atom": 28, "magnetic_order": "ferromagnetic"}, "notes_on_the_results": {"notes": ["By Löwdin's projections in our DFT code, Pt's d orbitals hold 8.89 electrons, and dxy + dx²−y² − (dxz + dyz)/2 − dz² is −0.02, with z along the axis of Vzz. These counts move charge from anions to cations, so they compare only between sites with like neighbours, and to about 0.03 electron. A positive imbalance makes Vzz more positive, but uneven p orbitals, which aren't counted, often outweigh it.", "The gradient at Pt is what is left of large parts that cancel.", "The gradient at Ni is less sure than the known error says. In our repeats of gradients over 0.3 × 10²¹ V/m² that passed our other checks, our DFT code's and VASP's sizes differed by over a quarter at 17 of 48 sites of Ni, against 4% of the sites of most other elements.", "At Ni, Rh1 and Rh2, a coarser mesh of k-points may change the gradient by up to a quarter, or by 0.04 × 10²¹ V/m² where it is small."]}, "run_times": {"this_property": ["Our DFT code, r²SCAN single point with electric field gradients (4 atoms, 18,000 k-points, spin-polarised): 2.9 min on 16 vCPUs (Intel Xeon).", "Our DFT code, r²SCAN single point with electric field gradients on a coarser k-mesh as a check (4 atoms, 7,776 k-points, spin-polarised): 4.1 min on 4 vCPUs (Intel Xeon).", "Our DFT code, r²SCAN single point (4 atoms, 3,888 k-points, spin-polarised): 2.0 min on 4 vCPUs (AMD EPYC).", "Together these used 71 vCPU-minutes."]}}